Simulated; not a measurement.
{"formula": "Ca5GaSi2", "space_group": "I4/mcm", "property": "Bader charges", "method": {"name": "r²SCAN, with Bader's analysis of the density", "program": "our DFT code", "known_error": "In our tests on over 100 crystals, our DFT code's and VASP's mean charges of an element differed by 0.01 e in the median, and by about 0.3 e at most, in perchlorates, where our DFT code's match a calculation with all the electrons."}, "notes": ["A Bader charge is not an oxidation state: in a salt it's usually smaller, and in an alloy it also counts how the atoms share the space.", "Our own script averages the atoms' charges, and gives any maximum of the density on a bond between two like atoms of a non-metal or metalloid to those atoms."], "caution": "Some of these results are doubtful; see the notes after them.", "values": {"mean_charges_e": null}, "structure": {"cell": {"a": 7.705, "c": 14.987}, "sites": [["Ca", "4c", 0, 0, 0], ["Ca", "16l", 0.1782, 0.6782, 0.1392], ["Ga", "4a", 0, 0, 0.25], ["Si", "8h", 0.3893, 0.8893, 0]], "relaxed_in": "r²SCAN", "starting_structure": "a calculated one from the Alexandria database"}, "ground_state": {"method": "r²SCAN", "program": "our DFT code", "energy_above_hull_meV_per_atom": 21, "magnetic_order": "antiferromagnetic"}, "notes_on_the_results": {"notes": ["A run for this analysis departs from the ground state's: a moment differs by 0.30 μB. So one of the two isn't converged, or they are in different states. For that reason its figures, which follow, don't count as the crystal's values.", "Bader charges, in e, as each element's mean: Ca +1.30, Ga −2.66 and Si −1.92.", "The atoms' regions have mean volumes, in Å³, of: Ca 16.8, Ga 61.3 and Si 38.7.", "The remaining notes are on the crystal's structure and ground state.", "DFT often gives a metal weak moments that the real one lacks, so this one's may not be real."]}, "run_times": {"this_property": ["Our DFT code, r²SCAN single point with Bader charges, 2 runs (32 atoms, 100 k-points, spin-polarised): 82 to 83 s each on 16 vCPUs (AMD EPYC)."]}}